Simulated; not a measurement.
{"formula": "Rb2Sr(SeO4)2", "space_group": "R-3m", "property": "Bader charges", "method": {"name": "r²SCAN, with Bader's analysis of the density", "program": "our DFT code", "known_error": "In our tests on over 100 crystals, our DFT code's and VASP's mean charges of an element differed by 0.01 e in the median, and by about 0.3 e at most, in perchlorates, where our DFT code's match a calculation with all the electrons."}, "notes": ["A Bader charge is not an oxidation state: in a salt it's usually smaller, and in an alloy it also counts how the atoms share the space.", "Our own script averages the atoms' charges, and gives any maximum of the density on a bond between two like atoms of a non-metal or metalloid to those atoms.", "The remaining notes are on the crystal's structure and ground state.", "The gap in r²SCAN is typically 20 to 30% too narrow, by our tests."], "values": {"mean_charges_e": {"Rb": 0.89, "Sr": 1.72, "Se": 2.95, "O": -1.18}, "mean_basin_volumes_Å3": {"Rb": 23.2, "Sr": 17.9, "Se": 8.1, "O": 16.3}}, "structure": {"cell": {"a": 5.756, "c": 22.013}, "sites": [["Rb", "6c", 0, 0, 0.1985], ["Sr", "3a", 0, 0, 0], ["Se", "6c", 0, 0, 0.3974], ["O", "6c", 0, 0, 0.323], ["O", "18h", 0.1564, 0.8436, 0.5778]], "relaxed_in": "r²SCAN", "starting_structure": "a calculated one from the Materials Cloud three-dimensional crystals database, as copied in the data set Massive Atomic Diversity"}, "ground_state": {"method": "r²SCAN", "program": "our DFT code", "energy_above_hull_meV_per_atom": 0, "magnetic_order": "none"}, "run_times": {"this_property": ["Our DFT code, r²SCAN single point with Bader charges (13 atoms, 196 k-points): 12 s on 4 vCPUs (AMD EPYC)."]}}